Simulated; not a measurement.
{"formula": "Sr6(BP4O16)(PO4)", "space_group": "I-4c2", "property": "lattice thermal conductivity", "of": {"temperature_K": 300}, "method": {"name": "the phonons' Boltzmann equation with three-phonon, four-phonon and isotope scattering, and wave-like tunnelling between branches, on forces from r²SCAN", "program": "The DFT code, and phono3py 4.13, with our own scripts for the force constants, the four-phonon rates and the isotopes' scattering", "known_error": "In our test of r²SCAN near 300 K on 7 crystals with such strongly damped phonons, it was typically a factor of 1.4 from the measured value, and mostly too low. Our first tests had four-phonon rates from the quartic constants alone. With this record's method, on r²SCAN's or r²SCAN+rVV10's forces from the DFT code, 68 crystals' conductivities near 300 K lay a median of 12% above their measured values, and missed them by a factor of 1.3 on average. Most of those have no molecular ion."}, "notes": ["The conductivity is a mean over directions, for the perfect lattice as it is at 0 K, whether or not that survives to this temperature.", "The force constants were fitted to the forces in 36 randomly displaced supercells, with Born charges found by perturbation theory with r²SCAN.", "The strongest bonds set the cubic forces' share, which says little of a loosely held atom.", "The carriers' medians are weighted by the heat that each mode carries, and that of the free path needn't be the product of the other two. These medians follow whichever modes still carry the heat, so more scattering can raise them.", "Branches are counted from the lowest at each wavevector.", "The phonons' mesh has 150 wavevectors, and a listed mode's share of the heat is that of all its equivalent wavevectors together. The modes nearest Γ also stand for the longer waves that the mesh misses, so their shares, and those of the lowest frequencies, depend on the mesh. The four-phonon rates are sampled at random, so the lifetime and share of a mode that is scattered mostly that way can be far off.", "Tunnelling between branches is in the conductivity, and is left out of the shares of the heat and of the medians.", "An element's sites are numbered in the order in which the structure lists them.", "Wavevectors q are in the reciprocal axes of the conventional cell.", "The remaining notes are on the crystal's structure and ground state.", "The gap in r²SCAN is typically 20 to 30% too narrow, by our tests."], "caution": "Some of these results are doubtful; see the notes after them.", "values": {"conductivity_W_per_m_K": 0.78, "conductivity_by_axis_W_per_m_K": {"a": 0.82, "b": 0.82, "c": 0.68}, "isotopically_pure_conductivity_W_per_m_K": 0.78, "conductivity_in_100_nm_grains_W_per_m_K": 0.76, "conductivity_by_axis_within_one_100_nm_grain_W_per_m_K": {"a": 0.8, "b": 0.8, "c": 0.67}, "frequency_below_which_heat_is_carried_in_100_nm_grains_cm-1": {"50%": 50, "90%": 432}, "percent_of_heat_by_the_lowest_three_branches_in_100_nm_grains": 52, "lattice_thermal_diffusivity_mm2_per_s": 0.4, "isochoric_heat_capacity_MJ_per_m3_K": 1.96, "heat_carriers": {"median_free_path_nm": null, "median_speed_km_per_s": 2.5, "median_lifetime_ps": null, "percent_of_heat_capacity_that_carries_half_the_heat": null}, "frequency_below_which_heat_is_carried_cm-1": {"50%": 46, "90%": 397}, "percent_of_heat_by_frequency_cm-1": {"0 to 100": 68, "100 to 200": 17, "200 to 300": 5, "300 to 400": 0, "400 to 500": 2, "500 to 600": 4, "over 600": 4}, "percent_of_heat_by_branch": {"1": 17, "2": 29, "3": 9, "4": 1, "5": 1, "6": 3, "7 to 192": 40}, "modes_that_carry_the_most_heat": [{"branch": 2, "at": "q = (1/5, 0, 0)", "equivalent_wavevectors": 4, "frequency_cm-1": 23, "speed_km_per_s": 3.2, "lifetime_ps": null, "percent_of_heat": null}, {"branch": 2, "at": "q = (1/5, 0, 1/3)", "equivalent_wavevectors": 8, "frequency_cm-1": 29, "speed_km_per_s": 3.0, "lifetime_ps": null, "percent_of_heat": null}, {"branch": 3, "at": "q = (1/5, 0, 0)", "equivalent_wavevectors": 4, "frequency_cm-1": 37, "speed_km_per_s": 4.9, "lifetime_ps": null, "percent_of_heat": null}, {"branch": 1, "at": "q = (1/5, 1/5, 1/3)", "equivalent_wavevectors": 8, "frequency_cm-1": 34, "speed_km_per_s": 2.8, "lifetime_ps": null, "percent_of_heat": null}, {"branch": 2, "at": "q = (1/5, 1/5, 0)", "equivalent_wavevectors": 4, "frequency_cm-1": 31, "speed_km_per_s": 3.0, "lifetime_ps": null, "percent_of_heat": null}, {"branch": 2, "at": "q = (1/5, 1/5, 1/3)", "equivalent_wavevectors": 8, "frequency_cm-1": 35, "speed_km_per_s": 2.8, "lifetime_ps": null, "percent_of_heat": null}, {"branch": 1, "at": "q = (1/5, 1/5, 0)", "equivalent_wavevectors": 4, "frequency_cm-1": 28, "speed_km_per_s": 2.6, "lifetime_ps": null, "percent_of_heat": null}, {"branch": 1, "at": "q = (1/5, 0, 1/3)", "equivalent_wavevectors": 8, "frequency_cm-1": 26, "speed_km_per_s": 2.7, "lifetime_ps": null, "percent_of_heat": null}], "heat_capacity_weighted_anharmonic_linewidth_percent_of_frequency": 5.8, "cubic_forces_at_classical_thermal_displacements_percent_of_harmonic": 13, "four_phonon_percent_of_heat_carrying_phonons_scattering": 20, "tunnelling_percent_of_conductivity": 68}, "structure": {"cell": {"a": 9.775, "c": 19.066}, "sites": [["Sr", "8e", 0.2209, 0.2209, 0.25], ["Sr", "16i", 0.0067, 0.3002, 0.0852], ["B", "4b", 0, 0, 0], ["P", "4c", 0, 0.5, 0.25], ["P", "16i", 0.0231, 0.2051, 0.9014], ["O", "16i", 0.0113, 0.3352, 0.4436], ["O", "16i", 0.0295, 0.3705, 0.7059], ["O", "16i", 0.0783, 0.0987, 0.9594], ["O", "16i", 0.0975, 0.1427, 0.3637], ["O", "16i", 0.1495, 0.2285, 0.8571]], "relaxed_in": "r²SCAN", "starting_structure": "a measured one from the Crystallography Open Database"}, "ground_state": {"method": "r²SCAN", "program": "dft", "energy_above_hull_meV_per_atom": 7, "magnetic_order": "none"}, "notes_on_the_results": {"notes": ["The isotopes' scattering is by Tamura's formula, with each atom's density of modes from our own sum over 5,208 wavevectors, in place of phono3py's widths.", "The four-phonon rates are our own sum of the golden rule. Beside the quartic constants, their amplitude has the cubic ones in second order, which cancel much of the quartic term where stiff bonds swing.", "Resonances, which the three-phonon rates already count, are subtracted from the four-phonon ones, and a rate that then falls below zero is set to zero.", "The conductivity along c may not be converged, since the mesh of phonons has no more wavevectors along c than the coarser one that checks it.", "In a piezoelectric crystal single modes' lifetimes are sensitive to the dynamical quadrupoles, which are left out. So the listed modes have no lifetimes or shares of the heat, and only the speed is given for the carriers.", "The conductivity would be 11% higher without four-phonon scattering, and unchanged in the relaxation-time approximation.", "Our own correction for the longest sound waves, which phono3py's mesh samples poorly, gives 5% of the conductivity.", "The grains' walls are taken to scatter every phonon. The conductivity in grains includes 0.53 W/(m K) of tunnelling, which was calculated again with the walls' scattering added to the modes' widths. The values by axis within one grain include tunnelling.", "Tunnelling isn't calculated again for the mean values without four-phonon scattering and with one isotope of each element, but is held at 0.53 W/(m K).", "By the fitted force constants, the lowest optical mode at Γ is 40 cm⁻¹, moving the atoms mostly perpendicular to c, with 45% of its kinetic energy on Sr (45% on Sr2) and 45% on O (15% on O5 and 10% on O1); and the lowest mode of the waves that double the cell, at the zone-boundary point q = (0, 0, 1), is 33 cm⁻¹, moving the atoms mostly perpendicular to c, with 57% of its kinetic energy on Sr (56% on Sr2) and 33% on O (10% on O3 and 10% on O1). Under 40 cm⁻¹ the fit can be off by tens of cm⁻¹, and can hide a weak instability. A mode can be low because its atoms are heavy, so these shares needn't show which atom is held most loosely.", "At 300 K its phonons are strongly damped. Heat then also shifts their frequencies, which is left out, and can change the value by a third or more.", "A separate calculation of its harmonic spectrum, by frozen waves, found no imaginary mode at its own wavevectors."]}, "run_times": {"this_property": ["Drawing of randomly displaced supercells: 9 s on 4 vCPUs (AMD EPYC).", "r²SCAN single point, 40 runs: from 13 s (192 atoms, 1 k-point) to 73 s (320 atoms, 2 k-points) on 16 vCPUs (AMD EPYC), summing to 22 min.", "r²SCAN DFPT permittivity and Born charges with their ground state (64 atoms, 16 k-points, further k-points of its own for the field's response): 29 s on 16 vCPUs (AMD EPYC).", "phono3py and our own script, phonon Boltzmann transport with three-phonon scattering and randomly sampled four-phonon processes, after a fit of force constants to given forces (64 atoms, 150 three-phonon q-points): 46 min on 16 vCPUs (AMD EPYC).", "Together these used 18 vCPU-hours."]}}